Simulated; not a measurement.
{"formula": "Cu2MoO4", "space_group": "Fd-3m", "property": "large polarons", "method": {"name": "r²SCAN, by Fröhlich's model and Feynman's solution of it, from the band masses, the Born charges and the vibrations at Γ", "program": "dft", "known_error": "In our tests on six simple semiconductors and halides, the electrons' coupling lay within 20% of the value that follows from measurements in five (listed by Devreese, arXiv:cond-mat/0004497) and was half of it in CuCl (whose measured phonon we took from memory), and holes, edges of d or f bands and compounds of Pb, Bi or Po weren't tested."}, "notes": ["Masses are in electron masses, at the polar phonons' energy from each band edge, and α is the Fröhlich coupling. The model leaves out short-range forces, which can trap a carrier whatever its α.", "Here k is in the reciprocal vectors of the cell that is given.", "The remaining notes are on the crystal's structure and ground state.", "r²SCAN binds monovalent Cu in oxides too weakly against divalent Cu and the metal, by about 0.1 eV for each Cu atom in our test against measurement. So it makes Cu₂O unstable against CuO and Cu, though the real one is stable.", "r²SCAN puts Cu's and Ag's filled d levels too high, so such a compound's gap is typically 0.8 to 1.5 eV too narrow, and can close."], "caution": "Some of these results are doubtful; see the notes after them.", "values": {"electron_frohlich_coupling": 0.608, "electron_polaron_binding_meV": 20, "electron_polaron_mass_m_e": 1.7, "hole_frohlich_coupling": null, "hole_polaron_binding_meV": null, "hole_polaron_mass_m_e": null, "mean_longitudinal_polar_phonon_meV": 33}, "structure": {"origin_choice": 2, "cell": {"a": 8.577}, "sites": [["Cu", "16c", 0, 0, 0], ["Mo", "8b", 0.375, 0.375, 0.375], ["O", "32e", 0.2531, 0.2531, 0.2531]], "relaxed_in": "r²SCAN", "starting_structure": "a calculated one from the Open Quantum Materials Database"}, "ground_state": {"method": "r²SCAN", "program": "dft", "energy_above_hull_meV_per_atom": 104, "magnetic_order": "none"}, "notes_on_the_results": {"notes": ["ε∞ is 11.20 and ε₀ is 15.0, and 1/ε∞ − 1/ε₀, as a mean over directions, is 0.0225. The longitudinal polar modes that screen most lie between 11 and 93 meV. One mean stands for them only roughly.", "Electrons, at Γ: the conductivity mass is 1.5, and α uses ⟨√m⟩² = 1.5, over 2 bands. Summed over the polar modes, α is 0.61, and with a mean phonon of 33 meV the length √(ħ/2mω) is 8.7 Å. The polaron is bound by 20.2 meV, and its mass is 1.7. By direction and band, the masses run from about 0.80 to 3.6 or more, so one mass stands for them only roughly. Another valley at a point near k = (0.92, 0, 0), 0.08 eV further from the gap, is left out.", "Holes, at Γ: the conductivity mass is 3.7, and α uses ⟨√m⟩² = 3.3, over 3 bands. Summed over the polar modes, α is 0.89, and with a mean phonon of 33 meV the length √(ħ/2mω) is 6.0 Å. The polaron is bound by 29.6 meV, and its mass is 4.4. By direction and band, the masses run from about 1.2 to 6.3 or more, so one mass stands for them only roughly. So heavy a carrier, with so short a length, may really be a small polaron, which this model doesn't describe. None of these numbers for the holes counts as a value, since in r²SCAN another valley at L, or a flat stretch of the band, lies within 0.05 eV of their edge, and the model leaves that out.", "With so narrow a calculated gap, ε∞ and a light band's mass can be far off, and the polarons' values with them."]}, "run_times": {"this_property": ["r²SCAN DFPT Γ-point phonons, permittivity and Born charges with their ground state (14 atoms, 5×5×5 k-mesh, further k-points of its own for the field's response): 28 s on 16 vCPUs (AMD EPYC).", "r²SCAN single point with band energies, 7 runs (14 atoms, 4×4×4 k-mesh): from 6 s (bands at 3 k-points) to 12 s (bands at 49 k-points) on 4 vCPUs (AMD EPYC), summing to 58 s.", "Together these used 11 vCPU-minutes."]}}